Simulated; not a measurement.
{"formula": "Pb2ZrTiO6", "space_group": "R3m", "property": "a dopant's or impurity's charge states, levels and formation energy", "of": {"defect": "K on Zr's site"}, "series": ["Guests on Zr's site in Pb2ZrTiO6 (R3m)", "K on Zr's site in different crystals"], "results": {"r²SCAN": {"method": {"name": "r²SCAN supercell at one k-point, searched from several starting structures in PBEsol, corrected for its size, and set against HSE06's band edges", "program": "VASP 6.6.1 for the supercells and the alignment of the band edges, and our DFT code for the host's permittivities, gap in HSE06 and competing phases, with our own scripts for the search, the relaxations and the size correction", "known_error": "As it's run here, against 16 measured levels of s and p elements on a site (12 in Si or Ge), this method was 0.09 eV off on average, or 7% of the gap (34% at worst), where guessing mid-gap is 31% off. That passed our mark. It gave no value for 2 more. The tests of the method as it's run here weren't blind: the calculation, and our rules for which values count, were refined after results on those cases had been seen, though nothing was fitted to them. Formation energies were checked only for 8 interstitial 3d metals in Si, and were 0.43 eV (16%) from measured ones on average, and mostly too low.", "formation_energies": "They are VASP's, and aren't shifted to our DFT code's, since no repeat in that code gave one. Only one of the host's elements is set by our DFT code's formation energy of the host. VASP's PAW files here are lighter, and on 247 binary compounds such files' formation energies differed from our DFT code's by 2% on average, but by up to 0.6 eV an ion in oxides."}, "values": {"stable_charges": null, "transition_levels": null, "formation_energy_with_fermi_level_at_valence_band_top_eV": null, "formation_energy_with_fermi_level_in_mid_gap_eV": null}}, "HSE06": {"method": {"name": "HSE06 supercell at one k-point, with the atoms relaxed from where r²SCAN left them after a search in PBEsol, and also from where the other hybrid did, and corrected for its size", "program": "Our DFT code, after the semilocal runs in VASP 6.6.1, with our own scripts for the search, the relaxations and the size correction", "known_error": "As it's run here, against 18 measured levels of s and p elements on a site (13 in Si or Ge), this method was 0.08 eV off on average, or 9% of the gap (36% at worst), and mostly too high, where guessing mid-gap is 32% off. That passed our mark. The tests of the method as it's run here weren't blind: the calculation, and our rules for which values count, were refined after results on those cases had been seen, though nothing was fitted to them."}, "values": {"stable_charges": null, "transition_levels": null}}, "DD-RSH-CAM": {"method": {"name": "DD-RSH-CAM supercell at one k-point, with the atoms relaxed from where r²SCAN left them after a search in PBEsol, and also from where the other hybrid did, and corrected for its size", "program": "Our DFT code, after the semilocal runs in VASP 6.6.1, with our own scripts for the search, the relaxations and the size correction", "known_error": "As it's run here, against 16 measured levels of s and p elements on a site (13 in Si or Ge), this method was 0.10 eV off on average, or 10% of the gap (42% at worst), and mostly too high, where guessing mid-gap is 31% off. That passed our mark. It gave no value for 2 more. The tests of the method as it's run here weren't blind: the calculation, and our rules for which values count, were refined after results on those cases had been seen, though nothing was fitted to them."}, "values": {"stable_charges": null, "transition_levels": null}}}, "agreement": "No functional gave this defect settled charges or levels, so there are none to compare.", "explaining_quantities": {"about": "These are for the first supercell, and the charges that came out stable, except those whose energy is only an estimate. Each functional relaxes from the last one's structure, and stops once it's predicted to gain under 8 meV more (16 in r²SCAN, after its first step), so distances may be a few hundredths of an Å off its own minimum, or still the last one's. One k-point can split bonds that should be equal, by as much as 6% for a soft centre in a narrow gap, and so a splitting of that size doesn't show a real distortion. A guest's move off its site may be false too. Orbitals are Kohn–Sham ones at the supercell's one k-point, which misses the band edges, and count from that functional's own valence-band top with no correction for the cell's charge, so they aren't transition levels. The nearest atoms needn't all be bonded.", "host_band_edges_on_r²SCAN's_structure_with_the_mean_potentials_aligned": {"r²SCAN": {"valence_band_top_eV": 0.0, "conduction_band_bottom_eV": 2.99}, "HSE06": {"valence_band_top_eV": -0.43, "conduction_band_bottom_eV": 3.45}}, "r²SCAN": {"moments_and_shares": "within VASP's atomic spheres", "nearest_atoms_of_the_replaced_atom_Å": {"O": [2.02, 2.02, 2.02, 2.19, 2.19, 2.2]}, "by_charge": {"+1": {"is_settled": false, "nearest_atoms_Å": {"O": [2.38, 2.43, 2.45, 2.57, 2.59, 2.9]}, "guest_off_its_site_Å": 0.7, "largest_move_of_a_host_atom_Å": 2.11, "the_cell's_moment_μB": 0, "highest_filled_orbital": {"eV": -0.15, "percent_on_the_guest": 0}, "lowest_empty_orbital": {"eV": 1.5, "percent_on_the_guest": 0}}, "-1": {"is_settled": false, "nearest_atoms_Å": {"O": [2.48, 2.51, 2.51, 2.52, 2.7, 3.17]}, "guest_off_its_site_Å": 0.93, "largest_move_of_a_host_atom_Å": 2.57, "the_cell's_moment_μB": 0, "highest_filled_orbital": {"eV": 0.09, "percent_on_the_guest": 0}, "lowest_empty_orbital": {"eV": 3.17, "percent_on_the_guest": 0}}, "-3": {"is_settled": false, "nearest_atoms_Å": {"O": [2.31, 2.32, 2.41, 2.42, 2.51, 2.51]}, "guest_off_its_site_Å": 0.2, "largest_move_of_a_host_atom_Å": 0.66, "the_cell's_moment_μB": 0, "highest_filled_orbital": {"eV": -0.04, "percent_on_the_guest": 1}, "lowest_empty_orbital": {"eV": 3.17, "percent_on_the_guest": 0}}}}, "HSE06": {"moments_and_shares": "Hirshfeld's and Voronoi's, in our DFT code", "nearest_atoms_of_the_replaced_atom_Å": {"O": [2.0, 2.01, 2.01, 2.21, 2.21, 2.22]}, "by_charge": {"+1": {"is_settled": false, "nearest_atoms_Å": {"O": [2.39, 2.46, 2.47, 2.59, 2.6, 2.91]}, "guest_off_its_site_Å": 0.68, "largest_move_of_a_host_atom_Å": 2.14, "the_cell's_moment_μB": 0, "highest_filled_orbital": {"eV": -0.19, "percent_on_the_guest": 0}, "lowest_empty_orbital": {"eV": 2.56, "percent_on_the_guest": 0}}, "-1": {"is_settled": false, "nearest_atoms_Å": {"O": [2.48, 2.51, 2.52, 2.54, 2.74, 3.18]}, "guest_off_its_site_Å": 0.91, "largest_move_of_a_host_atom_Å": 2.58, "the_cell's_moment_μB": 0, "highest_filled_orbital": {"eV": 0.02, "percent_on_the_guest": 0}, "lowest_empty_orbital": {"eV": 4.15, "percent_on_the_guest": 0}}, "-3": {"is_settled": false, "nearest_atoms_Å": {"O": [2.3, 2.32, 2.41, 2.41, 2.52, 2.53]}, "guest_off_its_site_Å": 0.21, "largest_move_of_a_host_atom_Å": 0.61, "the_cell's_moment_μB": 0, "highest_filled_orbital": {"eV": -0.21, "percent_on_the_guest": 0}, "lowest_empty_orbital": {"eV": 4.17, "percent_on_the_guest": 0}}}}, "DD-RSH-CAM": {"moments_and_shares": "Hirshfeld's and Voronoi's, in our DFT code", "nearest_atoms_of_the_replaced_atom_Å": {"O": [2.0, 2.0, 2.01, 2.22, 2.22, 2.23]}, "by_charge": {"+1": {"is_settled": false, "nearest_atoms_Å": {"O": [2.39, 2.46, 2.47, 2.6, 2.63, 2.85]}, "guest_off_its_site_Å": 0.61, "largest_move_of_a_host_atom_Å": 2.15, "the_cell's_moment_μB": 0, "highest_filled_orbital": {"eV": -0.2, "percent_on_the_guest": 0}, "lowest_empty_orbital": {"eV": 3.28, "percent_on_the_guest": 0}}, "0": {"is_settled": false, "nearest_atoms_Å": {"O": [2.44, 2.51, 2.52, 2.55, 2.84, 3.14]}, "guest_off_its_site_Å": 0.84, "largest_move_of_a_host_atom_Å": 2.55, "the_cell's_moment_μB": 1, "moment_on_the_guest_μB": 0.0, "highest_filled_orbital": {"eV": -0.11, "percent_on_the_guest": 0}, "lowest_empty_orbital": {"eV": 2.55, "percent_on_the_guest": 0}}, "-1": {"is_settled": false, "nearest_atoms_Å": {"O": [2.47, 2.5, 2.52, 2.54, 2.73, 3.14]}, "guest_off_its_site_Å": 0.85, "largest_move_of_a_host_atom_Å": 2.6, "the_cell's_moment_μB": 0, "highest_filled_orbital": {"eV": 0.01, "percent_on_the_guest": 0}, "lowest_empty_orbital": {"eV": 4.85, "percent_on_the_guest": 0}}, "-3": {"is_settled": false, "nearest_atoms_Å": {"O": [2.28, 2.31, 2.38, 2.4, 2.52, 2.53]}, "guest_off_its_site_Å": 0.19, "largest_move_of_a_host_atom_Å": 0.51, "the_cell's_moment_μB": 0, "highest_filled_orbital": {"eV": -0.26, "percent_on_the_guest": 0}, "lowest_empty_orbital": {"eV": 4.83, "percent_on_the_guest": 0}}}}}, "structure": {"host": {"relaxed_in": "r²SCAN", "relaxed_by": "our DFT code", "cell": {"a": 5.734, "c": 14.243}, "sites": [["Pb", "3a", 0, 0, 0], ["Pb", "3a", 0, 0, 0.4975], ["Zr", "3a", 0, 0, 0.7297], ["Ti", "3a", 0, 0, 0.2297], ["O", "9b", 0.1667, 0.8333, 0.2936], ["O", "9b", 0.1768, 0.8232, 0.7988]], "starting_structure": "a calculated one from the Materials Project"}, "defect_in_r²SCAN": {"supercell_vectors_Å": [[5.734, -6.621, -4.748], [-2.867, 8.276, -4.748], [5.734, 6.621, 4.748]], "the_16_nearest_atoms_from_the_guest_by_charge_Å": {"+1, not settled": [["O", -2.22, -0.38, 0.77], ["O", -0.31, -1.33, -2.01], ["O", -0.14, 2.3, 0.84], ["O", 1.53, 1.4, -1.53], ["O", 2.34, 1.04, -0.38], ["O", -1.73, 1.39, -1.86], ["Pb", 2.21, -1.55, -1.85], ["Pb", -0.23, -3.14, 0.93], ["Pb", -0.3, 0.31, 3.32], ["O", 0.83, -1.8, 2.76], ["O", 2.11, 0.57, 2.61], ["Pb", 2.06, 2.43, 1.28], ["O", 2.19, -2.65, 0.6], ["Ti", 2.6, -1.33, 2.0], ["Pb", -0.41, 3.31, -1.28], ["Pb", -3.29, -0.96, -1.28]], "-1, not settled": [["O", -2.38, -0.34, 0.58], ["O", -0.75, 2.33, 0.56], ["O", 1.78, 1.02, -1.44], ["O", -0.75, -1.28, -2.04], ["O", 0.61, 1.51, -2.16], ["O", -2.05, 1.38, -1.99], ["Ti", 2.39, -1.28, 1.87], ["Pb", -0.48, -3.19, 0.82], ["O", 0.73, -1.91, 2.65], ["O", 2.06, -2.62, 0.43], ["O", 3.36, -0.28, 0.44], ["Pb", -0.51, 0.46, 3.35], ["O", 2.05, 0.45, 2.7], ["Pb", 2.48, -1.48, -1.86], ["Pb", 2.5, 2.22, 0.85], ["Pb", -3.13, -1.09, -1.44]], "-3, not settled": [["O", 1.38, -1.55, 1.01], ["O", -0.45, 2.07, 0.94], ["O", 1.54, 0.49, -1.78], ["O", -2.12, -0.67, 0.96], ["O", -0.54, -1.81, -1.65], ["O", -1.61, 0.95, -1.67], ["Pb", -0.21, -0.02, -3.31], ["Pb", 2.7, -1.71, -1.02], ["Pb", -2.84, -1.54, -1.05], ["Pb", -2.77, 1.58, 1.24], ["Pb", -0.26, 3.26, -1.07], ["Pb", 2.87, 1.68, 1.27], ["Pb", -0.15, -3.36, 1.27], ["Pb", -0.13, 0.02, 3.68], ["Ti", 2.68, -1.72, 2.28], ["Ti", -0.16, 3.31, 2.28]]}}}, "notes": {"on all the methods": ["Charges from +1 to −3 were calculated, in a supercell of 60 atoms whose images lie 10.0 Å apart. There, at one mean-value k-point, away from Γ, VASP relaxed 28 defect structures with PBEsol, and then, with r²SCAN, the best at each charge that the defect held. A relaxation stops, often at its first step in the second functional, once it is predicted to gain under 4 meV more in the first or 8 meV in the second (16 after its first step), and that gain is counted. One that runs out of steps may have up to 50 meV left. The size correction (after Kumagai and Oba) uses a static permittivity of 30 to 177 by axis.", "At a charge of +1, −1, −2 and −3 at least one starting structure didn't settle, or moved atoms too far out for this cell, and is left out.", "This K has no valence electron left to give once the defect's charge is −3, so at −1 and +1 the further holes are on the host's atoms.", "Only the nearest neighbours are listed, so longer bonds may be left out.", "Every value leaves out spin–orbit coupling, which in r²SCAN narrows the host's gap by 0.03 eV (1%).", "The host was relaxed with its symmetry kept. On a coarser k-mesh that both codes took, VASP's gap with the supercell's PAW files differs from our DFT code's in HSE06 by −0.056 eV (−1.4%), and in DD-RSH-CAM by +0.013 eV (+0.3%). The conduction-band bottom is set by our DFT code's gap, so depths below it from VASP's cells would change by as much against VASP's own.", "DD-RSH-CAM's share of exact exchange comes from the electronic permittivity in r²SCAN, and wasn't made self-consistent. Fitted to the screening in the random-phase approximation on r²SCAN's bands, its inverse range is 1.40 Å⁻¹.", "The search can miss a lower structure. In the quickest 59 settled defects of a random sample, twelve further random starting structures at each charge that they held lowered the least energy at some Fermi level by over 0.1 eV in 8, in r²SCAN's first supercell, and by up to 1.3 eV (26% of that gap). This record's search had no such random structures.", "To scale any error here, 0.1 eV is 2.6% of this crystal's gap in HSE06. The tests and other runs of ours that the methods' notes cite mostly used earlier builds of the programs."], "on r²SCAN": ["The band edges are HSE06's, by our DFT code, 3.9 eV apart, with the top placed by VASP. Aligned by the mean electrostatic potential, HSE06's valence-band top lies 0.43 eV below r²SCAN's, and its conduction-band bottom 0.46 eV above r²SCAN's, whose gap is 2.99 eV with the supercell's settings. Unless it is said below, a deep level stays put while those edges move, so its depth changes by that edge's shift.", "The defect's levels aren't settled, since at a charge of +1 and −2 a rearrangement reached the far half of the cell. Started from the same rearrangement, the perfect supercell gains nothing that matters in PBEsol, so the rearrangement is the defect's own, and reaches too far for this cell.", "The study goes on without counting those runs of the defect, so none of the numbers below is settled. As the Fermi level rises through the gap, the defect's charge goes from +1 to −1, then −3. (+1/−1) isn't settled: at a charge of 0, its hole might trap itself in so polar a crystal, and no distortion that would trap it was calculated. Whatever that state's energy, the charges +1 and −1 cross 0.53 eV above the valence-band top and 3.34 eV below the conduction-band bottom, so the acceptor level is at least that deep. The charge of +1 may not be stable at all, since the state at a charge of 0 may lie lower. (−1/−3) lies 1.04 eV above the valence-band top and 2.84 eV below the conduction-band bottom. It takes more than one electron at once (negative U), and there the charge −2 lies 0.30 eV higher with its hole self-trapped (and its self-interaction taken out).", "At a charge of −3, it has 6 O at 2.31 to 2.51 Å, where Zr had 6 O at 2.01 to 2.21 Å. At a charge of −1, it has 5 O at 2.48 to 2.70 Å, where Zr had 6 O at 2.01 to 2.21 Å (of which 1 O is now 3.17 Å away), and lies 0.9 Å off the site, and one O atom has moved 2.6 Å off its site, and two O have formed a bond of 1.45 Å. At a charge of +1, it has 6 O at 2.38 to 2.90 Å, where Zr had 6 O at 2.01 to 2.21 Å, and lies 0.7 Å off the site, and one O atom has moved 2.1 Å off its site, and two O have formed a bond of 1.44 Å.", "Formation energy, not settled: 1.04 eV with the Fermi level in mid-gap (3.71 eV at the valence-band top and −4.78 eV at the conduction-band bottom), under the conditions of growth that favour the defect most, with chemical potentials, counted from the elements at 0 K, of −2.38 eV for K and −9.04 eV for Zr, in equilibrium with O₂ gas at 1000 K and 1 bar, solid PbO from the Materials Project, solid PbTiO₃ from the Materials Project, solid K₂Ti₃O₇ (structure by analogy) and solid ZrO₂ from the Materials Project. Where the energy is below zero, the defect would form until it had moved the Fermi level. These energies put the crystal 31 meV per atom above its competing phases of other formulas, so it is taken as level with them, which narrows the chemical potentials' range or fixes them.", "At a charge of −2 the defect can capture an electron from the conduction-band bottom, which frees 3.15 eV. Its luminescence isn't settled, since its levels aren't, so these numbers are only for information. The atoms then move, by 5.2 amu^½ Å in mass-weighted distance, and give 1.38 eV to phonons, so the emission peaks at 1.76 eV. Of that relaxation, 0.42 eV is the correction for the cell's size, mostly for the ions' polarisation beyond it. The motion and its forces are only those within the cell. By the forces that set off that motion, the phonons' mean energy is 59 meV, and so the Huang–Rhys factor is 23. That makes the band 0.67 eV wide at half its height in the cold, and 0.74 eV at 300 K. The two states' parabolas cross 0.56 eV up, which is the classical barrier to capture without light. Any error in HSE06's gap passes into these energies. This capture is at the level (−2/−3), 0.73 eV above the valence-band top and 3.15 eV below the conduction-band bottom. That isn't among the levels above, since the state at a charge of −2 misses being stable by 0.30 eV where it comes nearest. In that state the hole traps itself. It is shared by two O, which close from 2.52 to 2.16 Å and hold 40% and 37% of its orbital.", "These further numbers aren't settled. A state at a charge of 0 isn't counted, since this method can't put a further, loosely held hole on the same footing as the trapped first one. States at a charge of +1 and −2 aren't counted, since a rearrangement reached the far half of the cell. If they are counted, then by r²SCAN's own states, at +1, 0, −1, −2 and −3, without the trapped one, the metastable (0/−1) lies 0.69 eV above the valence-band top, (+1/−1) lies 0.86 eV above the valence-band top and the uncounted state at a charge of −2 misses being stable by 0.45 eV.", "The chemical potentials rest on energies at 0 K in r²SCAN, by our DFT code, of the elements, the host and any competing phases, each relaxed within its symmetry and searched for lower magnetic states in small cells. Those phases were picked from lists of known and predicted crystals by earlier calculations and learned potentials' estimates, so one may have been missed. Unmeasured cells that seem to be only the host with a little of the guest weren't counted.", "The potentials depend on a compound of which our lists have no measured structure. If it isn't really so stable, the defect would usually cost less."], "on HSE06": ["The defect's levels aren't settled, since at a charge of +1 and −2 a rearrangement reached the far half of the cell. Started from the same rearrangement, the perfect supercell gains nothing that matters in PBEsol, so the rearrangement is the defect's own, and reaches too far for this cell. The study goes on without counting those runs of the defect, so none of the numbers below is settled.", "Our DFT code then relaxed the perfect cell and nine of the defect's structures in HSE06, on the same lattice. The perfect cell's atoms moved by up to 0.04 Å, which gained 0.07 eV, and the defect's structures were given the same moves beforehand. The valence-band top and the gap of 3.92 eV are HSE06's by our DFT code for the crystal's own cell, whose atoms were relaxed likewise, but on a k-mesh and with its symmetry kept. That widened the gap by 0.04 eV.", "At each structure's end our DFT code searched for a lower electronic state, with the net spin free. The atoms were held in that search, so it can miss a state that is lower only once they have moved. For the states that count it found none more than 0.03 eV lower.", "At a charge of −2 the defect was also relaxed from the structure and spin that it has in DD-RSH-CAM, which gave no clearly lower state that it holds tightly. At a charge of −3 the defect was also relaxed from the structure and spin that it has in DD-RSH-CAM, which gave no clearly lower state that it holds tightly.", "As the Fermi level rises through the gap, the defect's charge goes from +1 to −1, then −3. (+1/−1) isn't settled: at a charge of 0, its hole might trap itself in so polar a crystal, and no distortion that would trap it was calculated. Whatever that state's energy, the charges +1 and −1 cross 0.56 eV above the valence-band top and 3.35 eV below the conduction-band bottom, so the acceptor level is at least that deep. The charge of +1 may not be stable at all, since the state at a charge of 0 may lie lower. (−1/−3) lies 1.12 eV above the valence-band top and 2.80 eV below the conduction-band bottom. It takes more than one electron at once (negative U), and there the charge −2 lies 0.58 eV higher.", "Counting from the valence-band top, the study from r²SCAN's energies, in HSE06's gap of 3.88 eV on r²SCAN's structure, has (+1/−1) unsettled at 0.53 eV; (−1/−3) at 1.04 eV.", "At a charge of −3, it has 6 O at 2.30 to 2.53 Å, where Zr had 6 O at 2.00 to 2.23 Å. At a charge of −1, it has 5 O at 2.48 to 2.74 Å, where Zr had 6 O at 2.00 to 2.23 Å (of which 1 O is now 3.18 Å away), and lies 0.9 Å off the site, and one O atom has moved 2.6 Å off its site, and two O have formed a bond of 1.41 Å. At a charge of +1, it has 6 O at 2.39 to 2.91 Å, where Zr had 6 O at 2.00 to 2.23 Å, and lies 0.7 Å off the site, and one O atom has moved 2.1 Å off its site, and two O have formed a bond of 1.42 Å.", "The defect's own relaxation in HSE06 gained 0.17 eV at +1, 0.10 eV at −1, 0.13 eV at −2 and 0.13 eV at −3.", "These further numbers aren't settled. States at a charge of +1 and −2 aren't counted, since a rearrangement reached the far half of the cell before the hybrid's own relaxation. A state at a charge of 0 isn't counted, since a carrier is held only weakly or loosely, and a distortion that wasn't calculated might trap it. If they are counted, then by HSE06's own states, at +1, 0, −1, −2 and −3, (+1/0) lies 0.67 eV above the valence-band top, (0/−1) lies 0.69 eV above the valence-band top and the uncounted state at a charge of −2 misses being stable by 0.78 eV."], "on DD-RSH-CAM": ["The defect's levels aren't settled, since at a charge of +1 and −2 a rearrangement reached the far half of the cell. Started from the same rearrangement, the perfect supercell gains nothing that matters in PBEsol, so the rearrangement is the defect's own, and reaches too far for this cell. The study goes on without counting those runs of the defect, so none of the numbers below is settled.", "Our DFT code then relaxed the perfect cell and eight of the defect's structures in DD-RSH-CAM, on the same lattice. The perfect cell's atoms moved by up to 0.06 Å, which gained 0.17 eV, and the defect's structures were given the same moves beforehand. The valence-band top and the gap of 4.42 eV are DD-RSH-CAM's by our DFT code for the crystal's own cell, whose atoms were relaxed likewise, but on a k-mesh and with its symmetry kept. That widened the gap by 0.05 eV. DD-RSH-CAM's share of exact exchange falls from 100% at short range to 16% at long range, which is the inverse of the crystal's electronic permittivity, and is half way between at 0.3 Å. Where a band edge is made of d levels whose shell isn't full, DD-RSH-CAM's gap can be far too wide: by 1 to 3 eV in the monoxides from MnO to NiO (Liu et al., 2020, J. Phys.: Condens. Matter 32, 015502). In our tests it is 0.7 eV too wide in TiO₂, whose shell is empty, and in LiCoO₂, whose cobalt has no moment, it is 6.5 eV where HSE06 gives 4.2.", "At each structure's end our DFT code searched for a lower electronic state, with the net spin free. The atoms were held in that search, so it can miss a state that is lower only once they have moved. For the states that count it found none more than 0.03 eV lower.", "At a charge of −3 the defect was also relaxed from the structure and spin that it has in HSE06, which gave no clearly lower state that it holds tightly.", "As the Fermi level rises through the gap, the defect's charge goes from +1 to 0, then −1, then −3. (+1/0) lies 0.73 eV above the valence-band top and 3.69 eV below the conduction-band bottom. (0/−1) lies 1.13 eV above the valence-band top and 3.28 eV below the conduction-band bottom. (−1/−3) lies 1.33 eV above the valence-band top and 3.09 eV below the conduction-band bottom. It takes more than one electron at once (negative U), and there the charge −2 lies 0.44 eV higher.", "Counting from the valence-band top, the study from r²SCAN's energies, in HSE06's gap of 3.9 eV, has (+1/−1) unsettled at 0.53 eV; (−1/−3) at 1.04 eV. That puts (−1/−3) 2.84 eV below HSE06's conduction-band bottom.", "At a charge of −3, it has 6 O at 2.28 to 2.53 Å, where Zr had 6 O at 1.99 to 2.24 Å. At a charge of −1, it has 5 O at 2.47 to 2.73 Å, where Zr had 6 O at 1.99 to 2.24 Å (of which 1 O is now 3.14 Å away), and lies 0.8 Å off the site, and one O atom has moved 2.6 Å off its site, and two O have formed a bond of 1.40 Å. At a charge of 0, with one unpaired electron and 82% of the atoms' spin on two O, it has 5 O at 2.44 to 2.84 Å, where Zr had 6 O at 1.99 to 2.24 Å (of which 1 O is now 3.14 Å away), and lies 0.8 Å off the site, and one O atom has moved 2.6 Å off its site, and two O have formed a bond of 1.29 Å. At a charge of +1, it has 6 O at 2.39 to 2.85 Å, where Zr had 6 O at 1.99 to 2.24 Å, and lies 0.6 Å off the site, and one O atom has moved 2.1 Å off its site, and two O have formed a bond of 1.40 Å.", "The defect's own relaxation in DD-RSH-CAM gained 0.41 eV at +1, 0.41 eV at 0, 0.21 eV at −1, 0.36 eV at −2 and 0.38 eV at −3.", "At a charge of −1 the defect can capture an electron from the conduction-band bottom, which frees 2.65 eV. Its luminescence isn't settled, since its levels aren't, so these numbers are only for information. The atoms then rearrange, by 16.3 amu^½ Å in mass-weighted distance, and give 2.69 eV to phonons, which is more than that, so it gives off no light. Of that relaxation, 0.26 eV is the correction for the cell's size, mostly for the ions' polarisation beyond it. The motion and its forces are only those within the cell. An atom moves by 1.5 Å or more, even to the nearest copy of the final structure. By the forces that set off that motion, the phonons' mean energy is 41 meV, and so the Huang–Rhys factor is 65. The two states' parabolas cross 0.00 eV up, which is the classical barrier to capture without light. Any error in DD-RSH-CAM's gap passes into these energies. This capture is at the level (−1/−2), 1.76 eV above the valence-band top and 2.65 eV below the conduction-band bottom. That isn't among the levels above, since the state at a charge of −2 misses being stable by 0.44 eV where it comes nearest. In that state, with one unpaired electron and 88% of the atoms' spin on two O, it has 6 O at 2.30 to 2.72 Å, where Zr had 6 O at 1.99 to 2.24 Å, and lies 0.4 Å off the site, and one O atom has moved 0.9 Å away from the defect's site.", "These further numbers aren't settled. States at a charge of +1 and −2 aren't counted, since a rearrangement reached the far half of the cell before the hybrid's own relaxation. If they are counted, then by DD-RSH-CAM's own states, at +1, 0, −1, −2 and −3, the uncounted state at a charge of +1 misses being stable by 0.16 eV, and the uncounted state at a charge of −2 misses being stable by 0.44 eV."]}, "run_times": ["HSE06 single point, with a search for lower states, in our DFT code (60 atoms): 232 s on 8 vCPUs (AMD EPYC).", "HSE06 relaxation, with a search for lower states, in our DFT code, 11 runs (60 atoms): 218 to 1,475 s each on 8 vCPUs (AMD EPYC, Intel Xeon).", "HSE06 band edges of the host in our DFT code (10 atoms): 26 s on 16 vCPUs (AMD EPYC).", "HSE06 relaxation of the host's own cell in our DFT code (10 atoms): 149 s on 8 vCPUs (Intel Xeon).", "HSE06 band edges of the host in our DFT code (10 atoms): 80 s on 8 vCPUs (Intel Xeon).", "DD-RSH-CAM single point, with a search for lower states, in our DFT code, 2 runs (60 atoms): 562 to 6,605 s each on 8 vCPUs (AMD EPYC, Intel Xeon).", "DD-RSH-CAM relaxation, with a search for lower states, in our DFT code, 11 runs (60 atoms): 348 to 6,729 s each on 8 vCPUs (AMD EPYC, Intel Xeon).", "DD-RSH-CAM band edges of the host in our DFT code (10 atoms): 46 s on 16 vCPUs (AMD EPYC).", "DD-RSH-CAM relaxation of the host's own cell in our DFT code (10 atoms): 126 s on 8 vCPUs (AMD EPYC).", "DD-RSH-CAM band edges of the host in our DFT code (10 atoms): 94 s on 8 vCPUs (AMD EPYC)."]}